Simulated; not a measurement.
{"formula": "In2S3", "space_group": "I4_1md", "property": "piezoelectric response", "method": {"name": "r²SCAN+rVV10, from the Berry phases and stresses of strained cells, the Born charges and the vibrations at Γ, at 0 K, with the response to a field in r²SCAN", "program": "dft", "known_error": "In our tests of r²SCAN on three crystals like wurtzite, d₃₃ was 2 to 20% from the measured one, and a soft crystal's coefficients, or those whose electrons' and atoms' parts largely cancel, can be much further off."}, "notes": ["The coefficients are the independent ones of one domain, in Voigt's notation, with x along a and y in the plane of a and b. e is for a held strain, and d for a free crystal. Both change sign in the inverted crystal.", "The remaining notes are on the crystal's structure and ground state.", "The gap in r²SCAN+rVV10 is typically 20 to 30% too narrow, by our tests."], "structure": {"cell": {"a": 7.224, "c": 11.431}, "sites": [["In", "8b", 0, 0.2365, 0], ["S", "4a", 0, 0, 0.621], ["S", "8b", 0, 0.2473, 0.216]], "relaxed_in": "r²SCAN+rVV10", "starting_structure": "a calculated one from the Alexandria database"}, "values": {"largest_longitudinal_e_C_per_m2": 0.19, "largest_longitudinal_d_pC_per_N": 5.8, "largest_shear_d_pC_per_N": 13.0, "size_of_hydrostatic_d_pC_per_N": 3.1, "largest_longitudinal_g_mV_m_per_N": 95.4, "largest_thickness_coupling_k2_percent": 1.5, "largest_shear_thickness_coupling_k2_percent": 3.5, "largest_clamped_film_e31f_C_per_m2": 0.24, "largest_harvesting_figure_GPa": 0.98, "e_C_per_m2": {"e15": -0.17, "e31": -0.2, "e33": 0.13}, "d_pC_per_N": {"d15": -13.0, "d31": -4.4, "d33": 5.7}, "elastic_constants_GPa": {"C11": 50.2, "C12": 8.6, "C13": 9.8, "C33": 38.0, "C44": 13.3, "C66": 4.1}}, "ground_state": {"method": "r²SCAN+rVV10", "program": "dft", "energy_above_hull_meV_per_atom": 108, "magnetic_order": "none"}, "notes_on_the_results": {"notes": ["The longitudinal e is largest in size along any direction 59° from c, at −0.19 C/m². Of that, +0.13 comes from the electrons with the atoms held, and −0.32 from the atoms' shifts.", "A plate's most nearly longitudinal thickness vibration has a coupling k² of up to 1.5%, with the plate's normal along (x, y, z) = (0.61, 0.61, 0.51). Along it, the static permittivity with the cell held is 7.5, and the stiffness against stretching is 35 GPa. A shear thickness vibration's k² is up to 3.5%, with the normal along (x, y, z) = (0.35, 0.35, 0.87). Its motion is along (x, y, z) = (0.62, 0.62, −0.47), with an e of 0.17 C/m² in size and a stiffness at zero field of 13.0 GPa. The static permittivity along that normal is 6.8.", "In a film that its substrate holds in the plane, the transverse coefficient e₃₁,f, which is the charge on its faces for a stretch in the plane, is up to 0.24 C/m² in size, with the film's normal along c. With that normal, e₃₁,f is −0.24 C/m² for any stretch in the plane. Of the −0.24, +0.32 comes from the electrons with the atoms held, and −0.56 from the atoms' shifts, which follow the vibration at 300 cm⁻¹ (87% S and 13% In, by kinetic energy). The harvesting figure e₃₁,f²/ε is up to 0.98 GPa, with the normal along c, where the film's relative permittivity is 6.5.", "In size, the largest longitudinal d is 5.8 pC/N, along any direction 60° from c. The largest voltage coefficient g of a plate with electrodes on its faces, which is d over the free crystal's permittivity, both along its normal, is 95.4 mV m/N, along c. The largest shear coefficient of any cut is 13.0 pC/N in size, with the field along any direction normal to c, and the shear in a plane that contains the field. The hydrostatic coefficient, which is the polarisation that an equal pressure on all sides gives, is 3.1 pC/N in size. For a field along the polar axis, in whichever sense gives the larger result, the least of the three principal strain coefficients is −4.4 pC/N.", "The remaining notes are on the crystal's structure and ground state.", "The crystal lies 108 meV per atom above another structure of this formula, a measured one (COD 4000813) in space group I4_1/amd."]}, "run_times": {"this_property": ["r²SCAN+rVV10 finite-difference Γ-point phonons with their ground state (10 atoms, 75 k-points): 1.7 min on 16 vCPUs (Intel Xeon).", "r²SCAN DFPT permittivity and Born charges with their ground state (10 atoms, 75 k-points, further k-points of its own for the field's response): 14 s on 16 vCPUs (Intel Xeon).", "r²SCAN+rVV10 single point with Berry-phase polarisation, 5 runs (10 atoms, 4×4×4 k-mesh): 16 to 25 s each on 4 vCPUs (Intel Xeon), summing to 1.8 min.", "Together these used 38 vCPU-minutes."]}}